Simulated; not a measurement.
{"material": "amorphous SiO₂/largely crystalline HfO₂ with an oxide layer of 50% Ce and 50% Gd", "family": "dipole layers between amorphous silica and largely crystalline hafnia", "design": {"dopant": "Ce", "codopant": "Gd", "share": 50}, "added_cations_1e14_per_cm2": {"Ce": 3.63, "Gd": 3.63}, "method": "Learned potentials made this structure. NEP89 quenched the two films, and PET-MAD relaxed them, and then, with every mass set to 25 u, melted the middle of the stack at 5000 K, held it at 3200 K for 4.5 ps, cooled it to 1400 K in 9 ps and then to 100 K, and relaxed it. r²SCAN in VASP at 420 eV (PAW, Γ point, dipole correction) then relaxed it for up to 12 steps, towards 0.12 eV/Å. Atoms tagged 0 stayed where the potentials put them, and those tagged 2 moved as one body. A threshold shift is the vacuum step of a blank, which is the same stack with a layer of HfO₂, less this stack's. The learned potential is poor for open 4f shells, so it melted Y in place of Gd, and only the DFT relaxation tells the two apart. There Gd is trivalent, with its 4f electrons held in the core, so their levels are left out of the gap. Our DFT code has no PAW file of Eu, Gd or Yb with 4f in the core, so VASP calculated these cells. The undoped ones are our DFT code's.", "check_against_measurements": "This method missed its check: for six elements, differences between mean shifts were 0.32 V off, where 0.25 was allowed and predicting no change gives 0.44. That supports a large change's direction, and not its size. The other quantities are unchecked. No measured shift was compared for Ce. Measured with Gd alone, in other stacks: about −0.35 V from a cap of unknown dose, though +0.11 V without the gate's silicon overlayer (Caraveo-Frescas et al., Applied Physics Letters, 2012).", "limits": "There is no silicon channel, gate metal or fixed charge, and the layer was put at the interface by hand. The potentials have no explicit long-range electrostatics. PET-MAD's energies favour large dipoles more than r²SCAN's do, so it probably exaggerates differences between layers. The slab's free faces can set its gap. The melt's height is fixed by an assumed volume for each oxide, which the added thickness mostly repeats.", "note": "This is one small glass. Its step scatters from glass to glass by 0.6 to 1.2 V, depending on the layer, so only the mean of many is a prediction. A state's shares are of its weight inside VASP's PAW spheres, and another division would give other shares.", "zero_of_the_shifts": "The blank only adds HfO₂ to HfO₂, which should shift nothing, yet its vacuum step lies 0.26 ± 0.05 V from that of the stack with no layer, for an unknown cause. So the zero of these shifts is unsure by about that much, and those from the blank were mostly more negative than the measured ones.", "threshold_shift_of_all_cells_V": {"mean": -0.372, "standard_error": 0.061, "cells": 125, "mean_from_the_stack_with_no_layer": -0.116}, "r2SCAN": {"vacuum_step_hafnia_less_silica_eV": -0.676, "slab_gap_eV": 0.7, "highest_filled_state_shares": {"O": 0.9, "Si": 0.0, "Hf": 0.07, "Ce": 0.0, "Gd": 0.02}, "lowest_empty_state_shares": {"O": 0.01, "Si": 0.0, "Hf": 0.0, "Ce": 0.99, "Gd": 0.0}, "threshold_shift_V": -1.268, "largest_force_left_eV_per_angstrom": 0.185, "dopants": {"Ce": {"effective_coordination_number": 5.17, "oxygen_bond_angstrom": 2.229, "share_of_its_oxygens_on_Si": 0.32, "share_of_its_oxygens_on_Hf": 0.74}, "Gd": {"effective_coordination_number": 5.24, "oxygen_bond_angstrom": 2.275, "share_of_its_oxygens_on_Si": 0.45, "share_of_its_oxygens_on_Hf": 0.6}}, "Si_O_Si_bridges": 40, "oxygens_on_one_Si": 16, "O_O_bonds": 0}, "structure_from_the_learned_potentials": {"cell_angstrom": [10.5, 10.5, 30.0], "elements": "O O O O O Si Si O Si Si Si Si O O O O O O Si O O O Si O Si Si O Si Si O O O O O O Si O O O O Si O O O O Si Si Si O O O Si Si Si O O O O O O O Si O O O Si O O Si Si O O Hf Hf O Hf Hf O Hf O O O O O Hf O O O O Hf O O Hf Hf Hf Hf Hf O Hf O O Hf Hf O O O O O O O O Hf O O Hf O Hf O O O O O Hf O O Hf O O O O O Hf O O O O Hf O Hf O O O Hf O O Ce O Gd O Gd O Ce O O Ce O O Ce O Gd O O O Gd O O", "tags": "1110001010101101001111000100110001011100111010110101001111011100011100002121211222111211111221211111222121112222222222212111111221222111211212221111111111111111111111", "positions_angstrom": [[7.534, 0.733, 10.191], [1.414, 7.927, 10.074], [8.207, 9.755, 12.968], [3.056, 2.138, 5.538], [9.836, 2.84, 7.83], [6.588, 8.017, 8.787], [7.289, 6.281, 11.372], [6.633, 6.939, 7.583], [2.456, 9.212, 10.194], [5.746, 5.693, 7.095], [6.453, 3.877, 13.056], [9.728, 3.36, 6.276], [9.46, 9.533, 10.681], [6.835, 2.425, 12.355], [7.892, 8.933, 8.632], [1.843, 10.486, 10.963], [4.562, 0.267, 6.705], [6.863, 2.815, 7.77], [7.179, 1.995, 16.877], [0.901, 5.127, 12.676], [8.566, 3.134, 10.552], [6.586, 7.197, 10.194], [1.737, 2.535, 6.371], [1.404, 1.349, 7.447], [3.181, 6.99, 6.95], [1.959, 6.498, 9.516], [0.522, 5.616, 8.78], [4.098, 9.515, 7.572], [9.667, 9.922, 12.262], [5.524, 8.994, 12.697], [2.936, 9.624, 8.723], [5.341, 8.984, 8.461], [10.031, 4.957, 6.401], [10.289, 0.944, 12.251], [1.696, 6.51, 6.549], [1.108, 1.376, 11.354], [3.71, 8.706, 11.021], [2.976, 8.645, 13.579], [3.284, 7.019, 8.585], [5.412, 4.876, 8.456], [4.134, 8.153, 12.476], [0.516, 1.929, 9.902], [4.185, 6.577, 12.524], [1.871, 3.975, 7.14], [2.324, 5.298, 10.464], [6.883, 3.196, 6.176], [1.434, 8.545, 14.086], [1.145, 5.398, 14.27], [3.531, 8.483, 6.449], [0.154, 4.6, 15.187], [0.426, 2.668, 5.415], [7.002, 8.663, 13.27], [5.512, 3.273, 8.57], [0.095, 1.511, 8.403], [8.798, 5.827, 10.95], [6.394, 4.964, 11.777], [0.301, 9.039, 13.024], [8.61, 7.427, 16.359], [6.562, 4.777, 6.046], [4.938, 3.74, 13.72], [1.866, 2.647, 11.918], [8.553, 10.158, 9.478], [9.449, 0.382, 8.305], [4.343, 6.039, 6.37], [8.344, 2.953, 5.568], [7.224, 2.248, 10.78], [5.801, 2.735, 10.055], [7.479, 7.238, 12.667], [0.892, 5.282, 7.241], [4.426, 1.811, 6.328], [4.299, 2.592, 7.752], [5.72, 2.302, 5.48], [7.339, 1.744, 24.154], [0.361, 2.778, 20.464], [2.086, 0.601, 24.574], [0.318, 7.917, 20.47], [3.839, 1.751, 24.154], [5.587, 4.114, 21.022], [9.213, 0.117, 19.078], [2.084, 5.855, 24.582], [0.336, 3.004, 22.575], [9.086, 8.294, 24.523], [5.616, 1.632, 20.492], [9.136, 9.423, 20.829], [3.82, 2.777, 20.45], [5.591, 0.601, 24.577], [5.581, 6.87, 20.837], [9.249, 9.925, 17.076], [2.102, 4.082, 20.868], [7.351, 2.729, 20.454], [9.088, 1.604, 20.526], [0.334, 5.53, 22.767], [3.834, 7.005, 24.152], [2.035, 0.193, 19.337], [9.087, 9.662, 23.045], [7.444, 9.133, 16.61], [7.335, 8.016, 20.433], [4.09, 4.123, 19.003], [8.998, 5.374, 19.215], [9.04, 6.877, 20.743], [9.084, 5.853, 24.585], [0.336, 1.747, 24.155], [5.588, 9.666, 23.049], [2.047, 1.58, 20.776], [5.586, 5.857, 24.581], [0.439, 9.31, 18.933], [5.522, 9.377, 20.757], [0.281, 4.06, 18.917], [7.339, 0.279, 22.756], [5.586, 3.043, 24.529], [9.087, 3.039, 24.537], [2.086, 9.668, 23.045], [2.083, 8.296, 24.518], [0.336, 8.256, 22.565], [7.337, 7.002, 24.154], [0.336, 0.283, 22.759], [9.086, 4.412, 23.062], [7.346, 3.002, 22.576], [5.583, 8.297, 24.524], [3.47, 9.255, 18.761], [3.837, 8.257, 22.565], [7.448, 1.608, 18.549], [4.182, 4.072, 15.784], [2.095, 9.406, 20.943], [0.424, 1.388, 18.715], [3.787, 7.985, 20.425], [2.738, 4.997, 14.459], [7.341, 8.251, 22.567], [3.835, 5.529, 22.768], [5.105, 5.751, 16.276], [3.84, 0.283, 22.761], [5.586, 4.417, 23.059], [2.088, 3.042, 24.529], [7.481, 9.405, 18.878], [9.11, 4.12, 20.914], [6.021, 3.127, 16.54], [0.335, 7.004, 24.151], [7.236, 4.161, 19.095], [5.629, 5.414, 19.438], [9.085, 0.596, 24.575], [4.111, 6.702, 18.775], [7.338, 5.529, 22.768], [2.084, 4.415, 23.058], [3.838, 3.004, 22.572], [3.643, 1.364, 18.82], [3.899, 7.7, 16.73], [2.561, 3.757, 16.831], [2.189, 5.3, 18.779], [1.411, 9.238, 15.553], [3.278, 4.613, 12.329], [2.076, 6.883, 20.475], [5.456, 0.128, 18.846], [6.79, 8.542, 14.845], [6.538, 0.515, 16.557], [0.099, 8.005, 16.876], [0.953, 7.023, 14.49], [2.086, 6.828, 17.047], [10.278, 4.348, 10.944], [0.047, 6.728, 18.742], [7.487, 5.433, 15.961], [9.007, 4.847, 17.278], [5.589, 8.688, 17.337], [7.495, 4.437, 14.115], [10.486, 3.276, 16.818], [8.633, 2.281, 16.307], [7.276, 6.632, 18.875]]}, "structure_after_r2SCAN": {"cell_angstrom": [10.5, 10.5, 30.0], "elements": "O O O O O Si Si O Si Si Si Si O O O O O O Si O O O Si O Si Si O Si Si O O O O O O Si O O O O Si O O O O Si Si Si O O O Si Si Si O O O O O O O Si O O O Si O O Si Si O O Hf Hf O Hf Hf O Hf O O O O O Hf O O O O Hf O O Hf Hf Hf Hf Hf O Hf O O Hf Hf O O O O O O O O Hf O O Hf O Hf O O O O O Hf O O Hf O O O O O Hf O O O O Hf O Hf O O O Hf O O Ce O Gd O Gd O Ce O O Ce O O Ce O Gd O O O Gd O O", "tags": "1110001010101101001111000100110001011100111010110101001111011100011100002121211222111211111221211111222121112222222222212111111221222111211212221111111111111111111111", "positions_angstrom": [[7.514, 0.713, 10.181], [1.392, 7.931, 10.043], [8.146, 9.768, 12.906], [3.056, 2.138, 5.538], [9.836, 2.84, 7.83], [6.588, 8.017, 8.787], [7.245, 6.27, 11.38], [6.633, 6.939, 7.583], [2.45, 9.203, 10.189], [5.746, 5.693, 7.095], [6.455, 3.838, 13.072], [9.728, 3.36, 6.276], [9.469, 9.536, 10.671], [6.81, 2.389, 12.354], [7.892, 8.933, 8.632], [1.842, 10.471, 10.968], [4.562, 0.267, 6.705], [6.863, 2.815, 7.77], [7.056, 1.859, 16.947], [0.809, 5.032, 12.662], [8.543, 3.107, 10.567], [6.56, 7.187, 10.192], [1.737, 2.535, 6.371], [1.404, 1.349, 7.447], [3.181, 6.99, 6.95], [1.955, 6.503, 9.512], [0.522, 5.616, 8.78], [4.098, 9.515, 7.572], [9.633, 9.905, 12.262], [5.459, 8.986, 12.744], [2.936, 9.624, 8.723], [5.341, 8.984, 8.461], [10.031, 4.957, 6.401], [10.286, 0.916, 12.267], [1.696, 6.51, 6.549], [1.096, 1.35, 11.36], [3.683, 8.652, 11.025], [2.88, 8.672, 13.556], [3.284, 7.019, 8.585], [5.412, 4.876, 8.456], [4.07, 8.152, 12.512], [0.5, 1.917, 9.91], [4.127, 6.573, 12.608], [1.871, 3.975, 7.14], [2.304, 5.318, 10.486], [6.883, 3.196, 6.176], [1.359, 8.485, 14.104], [1.094, 5.294, 14.26], [3.531, 8.483, 6.449], [0.095, 4.538, 15.205], [0.426, 2.668, 5.415], [6.964, 8.674, 13.264], [5.512, 3.273, 8.57], [0.095, 1.511, 8.403], [8.753, 5.797, 10.95], [6.352, 4.95, 11.805], [0.215, 8.983, 13.052], [8.488, 7.286, 16.404], [6.562, 4.777, 6.046], [4.953, 3.686, 13.749], [1.866, 2.617, 11.921], [8.554, 10.155, 9.473], [9.449, 0.382, 8.305], [4.343, 6.039, 6.37], [8.344, 2.953, 5.568], [7.2, 2.216, 10.782], [5.786, 2.726, 10.055], [7.431, 7.245, 12.658], [0.892, 5.282, 7.241], [4.426, 1.811, 6.328], [4.299, 2.592, 7.752], [5.72, 2.302, 5.48], [7.27, 1.502, 24.192], [0.283, 2.56, 20.514], [2.017, 0.358, 24.611], [0.247, 7.716, 20.52], [3.769, 1.508, 24.191], [5.541, 3.898, 21.062], [9.149, -0.087, 19.157], [2.014, 5.612, 24.619], [0.267, 2.762, 22.612], [9.017, 8.052, 24.56], [5.547, 1.434, 20.536], [9.08, 9.203, 20.878], [3.745, 2.558, 20.503], [5.522, 0.358, 24.614], [5.513, 6.659, 20.889], [9.175, 9.769, 17.145], [2.021, 3.855, 20.908], [7.278, 2.542, 20.499], [9.0, 1.395, 20.571], [0.265, 5.287, 22.804], [3.765, 6.762, 24.189], [1.962, -0.012, 19.41], [9.018, 9.419, 23.082], [7.38, 9.01, 16.657], [7.261, 7.803, 20.48], [4.028, 3.917, 19.077], [8.935, 5.178, 19.284], [8.972, 6.668, 20.784], [9.015, 5.61, 24.622], [0.266, 1.505, 24.192], [5.518, 9.423, 23.086], [1.97, 1.367, 20.837], [5.517, 5.614, 24.618], [0.369, 9.109, 18.984], [5.45, 9.159, 20.801], [0.178, 3.846, 18.967], [7.27, 0.037, 22.794], [5.516, 2.8, 24.566], [9.018, 2.796, 24.574], [2.016, 9.426, 23.082], [2.014, 8.053, 24.555], [0.266, 8.013, 22.602], [7.268, 6.759, 24.191], [0.266, 0.04, 22.796], [9.017, 4.169, 23.099], [7.276, 2.76, 22.613], [5.513, 8.054, 24.561], [3.397, 9.049, 18.804], [3.768, 8.014, 22.603], [7.358, 1.455, 18.599], [4.107, 3.932, 15.797], [2.034, 9.19, 20.988], [0.352, 1.175, 18.801], [3.722, 7.776, 20.485], [2.669, 4.834, 14.439], [7.272, 8.009, 22.604], [3.766, 5.286, 22.806], [4.983, 5.612, 16.312], [3.77, 0.04, 22.798], [5.517, 4.174, 23.096], [2.019, 2.799, 24.566], [7.42, 9.227, 18.947], [9.035, 3.903, 20.96], [5.903, 2.999, 16.586], [0.265, 6.761, 24.188], [7.183, 3.978, 19.126], [5.562, 5.208, 19.5], [9.016, 0.353, 24.612], [4.057, 6.51, 18.832], [7.269, 5.286, 22.805], [2.014, 4.172, 23.095], [3.769, 2.762, 22.609], [3.559, 1.16, 18.892], [3.833, 7.543, 16.853], [2.503, 3.644, 16.837], [2.107, 5.092, 18.836], [1.281, 9.121, 15.595], [3.321, 4.548, 12.319], [2.01, 6.694, 20.515], [5.395, -0.064, 18.908], [6.816, 8.584, 14.843], [6.419, 0.374, 16.631], [-0.001, 7.813, 16.932], [0.964, 6.924, 14.448], [1.991, 6.69, 17.094], [10.258, 4.344, 10.914], [-0.027, 6.547, 18.798], [7.385, 5.242, 16.05], [8.999, 4.753, 17.323], [5.552, 8.507, 17.386], [7.528, 4.38, 14.107], [10.398, 3.117, 16.804], [8.478, 2.199, 16.324], [7.2, 6.439, 18.933]]}, "run_times": ["melt and quench of 2 cells with the learned potential PET-MAD, 64 runs (166 atoms): 2,301 to 6,951 s each on 4 vCPUs (AMD EPYC, Intel Xeon).", "r²SCAN relaxation in VASP, 128 runs (166 atoms): 1,410 to 22,341 s each on 16 vCPUs (AMD EPYC, Intel Xeon).", "HSE06 single point in VASP, 4 runs (166 atoms): 1,555 to 2,785 s each on 16 vCPUs (AMD EPYC, Intel Xeon)."]}